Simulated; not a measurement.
{"formula": "ReOF4", "space_group": "C2/c", "property": "relaxed structure and formation energy", "method": {"name": "r²SCAN+rVV10", "program": "our DFT code", "known_error": "On crystals of molecules or chains in our tests, it missed measured formation enthalpies by 0.07 eV per atom and volumes by 3% on average; but in 131 F-rich crystals, r²SCAN+rVV10, mostly without a U, made every volume smaller than the measured one, by 6% on average. Its competing phases and elements may have used any of our builds. Put on one zero, their energies agreed within 0.13 meV per atom in nine of ten, but about one magnetic run in fifty ended in another state."}, "notes": ["The values with spin–orbit coupling rest on a further run, with no atom moved and the spins started along c. All the others leave it out. In our tests on six compounds, our DFT code and VASP differed by 0.01 eV per atom on average in the coupling's effect on the formation energy.", "The hull is built from a list of measured and predicted phases of these elements, in the same method. Most of those were relaxed by a learned potential and then loosely by DFT, which in a few left the potential's cell as it was.", "In our tests the cohesive energies of 22 transition metals missed by 0.4 eV per atom on average, and a compound carries its elements' errors in proportion.", "A label such as Re1 counts that element's sites, in the structure's order.", "The formation energy is relative to hcp Re, O₂ molecules and F₂ molecules.", "Without a U, the gap in r²SCAN+rVV10 of a compound with moments on an open d shell can be several times too narrow.", "With spin–orbit coupling a gap in r²SCAN+rVV10 is usually too narrow, so it needn't be nearer the real one than the gap without.", "The magnetic orders were compared without spin–orbit coupling, which is strong on Re, and can change which is lowest.", "r²SCAN+rVV10 can choose the wrong magnetic order, or give one to a crystal that really has none."], "caution": "Some of these results are doubtful; see the notes after them.", "structure": {"cell": {"a": 18.203, "b": 5.491, "c": 14.286, "beta": 113.59}, "sites": [["Re", "8f", 0.1102, 0.0867, 0.181], ["Re", "8f", 0.136, 0.4126, 0.8921], ["O", "8f", 0.1309, 0.1284, 0.6152], ["O", "8f", 0.1772, 0.375, 0.4782], ["F", "8f", 0.0015, 0.1453, 0.1084], ["F", "8f", 0.0373, 0.3544, 0.8973], ["F", "8f", 0.0794, 0.3862, 0.2739], ["F", "8f", 0.0794, 0.1123, 0.7715], ["F", "8f", 0.1306, 0.3662, 0.1231], ["F", "8f", 0.1724, 0.1302, 0.9676], ["F", "8f", 0.2096, 0.3591, 0.834], ["F", "8f", 0.2051, 0.1409, 0.2941]], "relaxed_in": "r²SCAN+rVV10", "before_relaxation": {"source": "a measured one from the Crystallography Open Database", "space_group": "C2/c", "cell": {"a": 19.01, "b": 5.57, "c": 14.72, "beta": 114}, "sites": [["Re", "8f", 0.1108, 0.0894, 0.1823], ["Re", "8f", 0.1357, 0.4095, 0.8895], ["O", "8f", 0.134, 0.1217, 0.6184], ["O", "8f", 0.1716, 0.3947, 0.4785], ["F", "8f", 0.0038, 0.1376, 0.1106], ["F", "8f", 0.0397, 0.3571, 0.8892], ["F", "8f", 0.0803, 0.3684, 0.2766], ["F", "8f", 0.0818, 0.1232, 0.7706], ["F", "8f", 0.1283, 0.3595, 0.1192], ["F", "8f", 0.1668, 0.1265, 0.9599], ["F", "8f", 0.2049, 0.3605, 0.832], ["F", "8f", 0.2072, 0.1233, 0.2879]]}}, "values": {"formation_energy_eV_per_atom": -2.277, "energy_above_hull_meV_per_atom": 0, "cohesive_energy_eV_per_atom": 4.68, "band_gap_eV": 1.57, "gap_is_direct": true, "least_direct_gap_eV": 1.57, "density_g_per_cm3": 5.65, "volume_Å3_per_atom": 13.63, "magnetic_order": "antiferromagnetic", "kind_of_order_is_decided_in_this_method": false, "net_moment_μB_per_formula_unit": 0.0, "formation_energy_with_spin_orbit_eV_per_atom": -2.265, "band_gap_with_spin_orbit_eV": 1.46, "dimensions_of_bonding": 1, "is_polar": false, "nearest_neighbours_Å": {"Re–O": 1.64, "Re–F": 1.85}, "neighbours": {"Re1 and Re2": "1 O at 1.64 Å and 5 F (4 at 1.85 to 1.94 and 1 at 2.31 to 2.32 Å) [ReOF₅ octahedron, uneven bonds, angles 75 to 105°]", "O1 and O2": "1 Re at 1.64 Å", "F1, F2, F5, F6, F7 and F8": "1 Re at 1.85 to 1.86 Å", "F3 and F4": "2 Re (1 at 1.93 to 1.94 and 1 at 2.31 to 2.32 Å) (138° apart)"}, "shortest_distances_of_other_pairs_Å": {"Re–Re": 3.96}, "lowest_mixture_of_other_formulas": [{"formula": "Re7O6F30", "space_group": "P-1", "share_of_atoms": 0.925, "formation_energy_eV_per_atom": -2.281, "structure_is_by_analogy": true}, {"formula": "Re2O5F", "space_group": "P4/mmm", "share_of_atoms": 0.043, "formation_energy_eV_per_atom": -1.865, "structure_is_from": "our own calculations"}, {"formula": "ReO2F3", "space_group": "P2_1/c", "share_of_atoms": 0.032, "formation_energy_eV_per_atom": -2.163, "structure_is_from": "the Materials Project"}], "energy_above_that_mixture_meV_per_atom": -18}, "measured": ["Measured at an unlisted temperature: a = 19.010 Å, b = 5.570 Å, c = 14.720 Å and β = 114.00° (Journal of the Chemical Society A: Inorganic, Physical, Theoretical, page 2511, 1968; COD 1528459). The relaxed volume is 8.1% smaller. In the measured cell, the relaxed fractional coordinates put every atom within 0.16 Å of its measured place.", "Measured: volume 14.83 Å³/atom (diffraction)."], "notes_on_the_results": {"notes": ["DFT reaches this structure both by itself and after a learned potential has taken the relaxation's first steps. No distortion of lower symmetry was looked for, except any that an order of spins or orbitals brings, so the crystal may be unstable against one.", "The lowest orders that were compared lie within 1 meV per magnetic atom of each other, so in this method the crystal would order only below about 10 K, if at all, unless other pairs of spins couple more strongly.", "Its volume ends 8% smaller than in the measured structure from which it began. The calculation leaves out thermal and zero-point expansion.", "Through its 1 O and 5 F, each Re shares corners with 2 Re (Re–F–Re 138°).", "The strongest bonds, judged by their lengths, form chains, and the shortest contact between those is F–F at 2.69 Å.", "Another structure of this formula, one built by analogy with a form of WOF₄, in space group C2/m, lies 12 meV per atom above the crystal.", "The relaxed crystal is itself among the listed phases, one from the Materials Project, and the Materials Project or the COD lists a sample in its space group.", "The magnetic order is undecided, since the lowest states are too close to rank with confidence.", "The band gap is direct, at the zone-boundary point k = (0, 0, 0.5). The valence bands are as high at Γ, to within 0.01 eV. Here k is in the reciprocal axes of the conventional cell.", "Its band edges weren't searched for again with spin–orbit coupling, so its gap with that may be too wide."]}, "run_times": {"relaxation_and_ground_state": ["The learned potential PET-MAD, first guess at the structure, which DFT may not use (48 atoms): 16 s on 4 vCPUs (Intel Xeon).", "Our DFT code, r²SCAN+rVV10 single point, 58 runs: from 10 s (48 atoms, 24 k-points, light settings) to 37 s (48 atoms, 24 k-points, spin-polarised, light settings) on 16 vCPUs (AMD EPYC), summing to 24 min.", "Our DFT code, r²SCAN+rVV10 relaxation, 6 runs (48 atoms, spin-polarised): from 31 s (10 k-points, 8 steps) to 1.7 min (54 k-points, 4 steps) on 16 vCPUs (AMD EPYC), summing to 6.0 min.", "Our DFT code, r²SCAN+rVV10 single point with band energies, 3 runs (48 atoms, spin-polarised): from 25 s (15 k-points, bands at 8 k-points) to 2.2 min (54 k-points, bands at 61 k-points) on 16 vCPUs (AMD EPYC), summing to 4.3 min.", "Our DFT code, r²SCAN+rVV10+SOC single point with band energies (48 atoms, 15 k-points, bands at 8 k-points): 60 s on 16 vCPUs (AMD EPYC).", "Together these used 9.5 vCPU-hours."]}}